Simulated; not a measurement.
{"formula": "Nb4SiTe4", "space_group": "Pbam", "property": "electric field gradients and quadrupole couplings", "method": {"name": "r²SCAN+rVV10", "program": "dft", "known_error": "In our tests on 74 crystals, 83 quadrupole couplings of various elements lay typically 10% from the measured ones, and within 25% four times in five, though small ones can be far off."}, "notes": ["The gradients are for atoms at rest. Vzz is the tensor's principal value of largest size. A coupling is the size of eQVzz/h, for the isotope's tabulated quadrupole moment Q (Stone, IAEA, INDC(NDS)-0833, 2021). A site's number counts its element's sites in the structure's order.", "Spin–orbit coupling is left out, which can move the gradients at and beside Te. In our tests it moved some heavy elements' by next to nothing, and Bi's in Bi₂Se₃ by over half.", "At Si, Te1, Te2, Te3 and Te4, a coarser mesh of k-points may change the gradient by up to a quarter, or by 0.04 × 10²¹ V/m² where it is small."], "caution": "Some of these results are doubtful; see the notes after them.", "structure": {"cell": {"a": 10.635, "b": 18.392, "c": 4.834}, "sites": [["Nb", "4g", 0.0623, 0.1202, 0], ["Nb", "4g", 0.2091, 0.965, 0], ["Nb", "4h", 0.1038, 0.89, 0.5], ["Nb", "4h", 0.1913, 0.0605, 0.5], ["Si", "4e", 0, 0, 0.25], ["Te", "4g", 0.1764, 0.8124, 0], ["Te", "4g", 0.1711, 0.6033, 0], ["Te", "4h", 0.1034, 0.2065, 0.5], ["Te", "4h", 0.1432, 0.4385, 0.5]], "relaxed_in": "r²SCAN+rVV10", "starting_structure": "a calculated one from the Materials Project"}, "values": {"sites": {"Nb1": {"Vzz_1e21_V_per_m2": 8.86, "asymmetry": 0.48, "Vzz_axis": "at 28° to its shortest bond (to Si)", "isotope": "93Nb", "quadrupole_coupling_size_MHz": 68.5, "highest_NQR_line_MHz": 11.2}, "Nb2": {"Vzz_1e21_V_per_m2": 8.89, "asymmetry": 0.46, "Vzz_axis": "at 28° to its shortest bond (to Si)", "isotope": "93Nb", "quadrupole_coupling_size_MHz": 68.8, "highest_NQR_line_MHz": 11.3}, "Nb3": {"Vzz_1e21_V_per_m2": 8.99, "asymmetry": 0.43, "Vzz_axis": "at 28° to its shortest bond (to Si)", "isotope": "93Nb", "quadrupole_coupling_size_MHz": 69.6, "highest_NQR_line_MHz": 11.4}, "Nb4": {"Vzz_1e21_V_per_m2": 8.77, "asymmetry": 0.54, "Vzz_axis": "at 28° to its shortest bond (to Si)", "isotope": "93Nb", "quadrupole_coupling_size_MHz": 67.9, "highest_NQR_line_MHz": 11.0}, "Si": {"Vzz_1e21_V_per_m2": 3.14, "asymmetry": 0.08}, "Te1": {"Vzz_1e21_V_per_m2": -6.71, "asymmetry": 0.59}, "Te2": {"Vzz_1e21_V_per_m2": -5.39, "asymmetry": 0.87}, "Te3": {"Vzz_1e21_V_per_m2": -6.92, "asymmetry": 0.52}, "Te4": {"Vzz_1e21_V_per_m2": -5.31, "asymmetry": 0.87}}}, "ground_state": {"method": "r²SCAN+rVV10", "program": "dft", "energy_above_hull_meV_per_atom": 0, "magnetic_order": "none"}, "notes_on_the_results": {"notes": ["By Löwdin's projections, Nb1's d orbitals hold 4.37 electrons, and dxy + dx²−y² − (dxz + dyz)/2 − dz² is +0.12, with z along the axis of Vzz; Nb2's d orbitals hold 4.36 electrons, and dxy + dx²−y² − (dxz + dyz)/2 − dz² is +0.12, with z along the axis of Vzz; Nb3's d orbitals hold 4.38 electrons, and dxy + dx²−y² − (dxz + dyz)/2 − dz² is +0.11, with z along the axis of Vzz. These counts move charge from anions to cations, so they compare only between sites with like neighbours, and to about 0.03 electron. A positive imbalance makes Vzz more positive, but uneven p orbitals, which aren't counted, often outweigh it.", "Where the asymmetry is near 1, Vzz's sign and axis say little.", "The remaining notes are on the crystal's structure and ground state.", "The ground state's bands, in r²SCAN+rVV10, touch or overlap only slightly, and that functional can close a real gap."]}, "run_times": {"this_property": ["r²SCAN+rVV10 single point with electric field gradients, 2 runs (36 atoms): 61 s (60 k-points) and 76 s (165 k-points) on 16 vCPUs (AMD EPYC).", "r²SCAN+rVV10 single point (36 atoms, 96 k-points): 90 s on 16 vCPUs (AMD EPYC).", "Together these used 61 vCPU-minutes."]}}